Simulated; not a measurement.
{"formula": "K3AgSn3Se8", "space_group": "P4/nbm", "property": "refractive index and optical absorption", "method": {"name": "r²SCAN+rVV10 by independent particles, moved to HSE06's gap, without excitons, local fields, phonons or spin–orbit coupling", "program": "dft", "known_error": "In our tests on 54 crystals with direct gaps over 1.2 eV, it missed the refractive index measured below the gap by 3% on average, while Abbe numbers were about a quarter too high, and absorption near the edge was often only half the measured."}, "notes": ["The onsets share the error of HSE06's gap. In our tests on 80 compounds of Cu or Ag, HSE06 missed the measured gap by 0.35 eV on average, and was usually too narrow.", "The remaining notes are on the crystal's structure and ground state.", "r²SCAN+rVV10 puts Cu's and Ag's filled d levels too high, so such a compound's gap is typically 0.6 to 1.1 eV too narrow, and can close."], "caution": "Some of these results are doubtful; see the notes after them.", "structure": {"origin_choice": 2, "cell": {"a": 8.066, "c": 13.462}, "sites": [["K", "2a", 0.25, 0.25, 0], ["K", "4g", 0.25, 0.25, 0.2707], ["Ag", "2c", 0.75, 0.25, 0], ["Sn", "2d", 0.75, 0.25, 0.5], ["Sn", "4h", 0.75, 0.25, 0.2397], ["Se", "8m", 0.0682, 0.9318, 0.1365], ["Se", "8m", 0.0826, 0.9174, 0.6252]], "relaxed_in": "r²SCAN+rVV10", "starting_structure": "a calculated one from the Materials Project"}, "values": {"refractive_index_at_long_wavelengths": 2.5, "electronic_permittivity": 6.24, "refractive_index_at_589_nm": 2.87, "refractive_index_at_589_nm_by_polarisation": {"across c": 2.7, "along c": 3.19}, "birefringence_at_long_wavelengths": 0.313, "birefringence_at_589_nm": 0.485, "abbe_number": null, "onset_of_direct_absorption_at_1_per_μm_eV": 2.3, "onset_above_band_gap_eV": 0.26, "onset_of_direct_absorption_at_10_per_μm_eV": 2.48, "direct_absorption_at_589_nm_per_μm": 0.11, "efficiency_of_an_ideal_solar_cell_0.5_μm_thick_by_direct_absorption_percent": 15.0}, "ground_state": {"method": "r²SCAN+rVV10", "program": "dft", "energy_above_hull_meV_per_atom": 1, "magnetic_order": "none"}, "notes_on_the_results": {"notes": ["Every transition is moved up by 0.58 eV, which makes the least direct gap 2.08 eV, as in HSE06. The band gap in HSE06 is 2.04 eV, and without phonons nothing is absorbed between the two.", "The transition across r²SCAN+rVV10's least direct gap, at Γ, is weak: its Kane energy 2|p|²/m is 0.18 eV, as a mean over polarisations (0.26 across c and 0.00 along c). That is summed over the 2 transitions within about 0.03 eV of the lowest. The first transition at that point whose mean Kane energy is 1 eV or more lies 0.22 eV higher.", "The polarisations' onsets lie close together: their spread, from where one reaches 1 per μm to where all do, is 0.03 eV.", "Up to 9 eV, the mean ε₂, smoothed by 0.1 eV, has peaks of 5.3 at 2.8 eV, 6.9 at 5.4 eV and 7.6 at 6.7 eV.", "Light of 589 nm lies above the direct gap, so the index there is the real part of a complex one, which we haven't tested and which can change fast with the wavelength. The mean index rises by 0.4921 from 656 to 486 nm, for an Abbe number of 3.8, which doesn't count, since the crystal absorbs at or near those wavelengths.", "Sunlight (AM1.5G) offers 13.7 mA/cm² above the band gap of 2.04 eV, of which a film 500 nm thick on a mirror, with no reflection at its front, absorbs 9.4. With only the radiative loss of a perfect absorber with that gap, a film's efficiency would be 15.0%.", "Spin–orbit coupling, which is left out, narrows the least direct gap by 0.10 eV, and may move the onsets by as much."]}, "run_times": {"this_property": ["HSE06 single point with band energies (30 atoms, 18 k-points, bands at 6 k-points): 39 s on 32 vCPUs (AMD EPYC).", "r²SCAN+rVV10 single point with independent-particle optics (30 atoms, 36 k-points, 18-point k-mesh for the optics, 370 bands, k·p interpolation between the k-points): 70 s on 16 vCPUs (Intel Xeon).", "r²SCAN+rVV10 single point with independent-particle optics (30 atoms, 36 k-points, 1 k-point for the optics, 47 empty bands): 26 s on 16 vCPUs (AMD EPYC).", "Together these used 46 vCPU-minutes."]}}